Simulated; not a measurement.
{"film": "amorphous InGaZnO₄ (cooled at 3 K/ps)", "defect": "one added H", "series": "Added H atoms in amorphous InGaZnO₄ (cooled at 3 K/ps), from site to site", "method": "Plane-wave PAW DFT in our DFT code, at the one k-point (¼, ¼, ¼) and at the film's own fixed lattice. r²SCAN found the structures, with the middle of a smooth cutoff at 330 eV in the searches and then at 540 eV. HSE06, DD-PBE0 and HISS are single points at those structures, at 510 eV. DD-PBE0 has 1/ε∞ = 0.275 of exact exchange, by the film's calculated ε∞, and HISS is a double range-separated hybrid. An even number of electrons was relaxed without spin, and then tested for a lower magnetic state in r²SCAN, but in the hybrids only at saddles with a narrow gap. \"HSE06, relaxed\" is no single point, but has each structure converged again in HSE06. At each charge DFT relaxed starting structures about the site, and for a full shell that stayed there a learned potential proposed more. The lowest form at the site was taken, which needn't be the lowest in the cell. Where hops were searched, it then settled, step by step, into any lower minimum that it reaches with its electrons kept, either over less than 0.2 eV or, if that minimum is no hop away, by a way no higher than its lowest hop. Values are for the settled form unless they say otherwise. H was searched throughout one sphere, of radius 3.5 Å about an O, so its forms lie at different places. At +1 it's a hydroxyl. At −1 it was searched as H⁻ on metal, and separately as a hydroxyl beside two electrons that metals trap within 4.2 Å of the H, and a level takes the lower of those in each method unless it says otherwise. That second search mostly began by drawing two metals together as the O between them made way. It had no learned potential, hops or settling, so how fast its form arises is unknown, and charge 0 wasn't started from it. A hop moves an O or H by over 1.5 Å to another site, or changes what an H is bonded to. It keeps any trapped electrons at every minimum and saddle on its way, and in r²SCAN has a barrier back of at least 0.15 eV. Its barrier is r²SCAN's highest saddle over the start, with no zero-point energy or correction for images. Where it has several, those within 0.1 eV of that one were tested too, and some lower ones, as where its prefactor is large. Its rate adds the waiting time over any of them that lengthens the wait by a quarter or more in some method. An untested one may still be the slowest. A rate is along that one way, and counts no time in any minimum but the start. A hop's end may fall further. A single hop may be undone, so these aren't the activation energies of diffusion. Climbing-image nudged elastic bands (NEBs) ran towards the likeliest neighbouring minima. A saddle was sought at each hump, and any that converged was relaxed down both sides, until saddles, or NEBs with no hump, joined the two ends, or a few rounds had run. The lowest hops found are given, with each sort of end in turn. Rates are from harmonic transition-state theory with quantum modes and no thermal expansion, times Skodje and Truhlar's tunnelling factor for a parabolic barrier. A prefactor is one saddle's rate divided by exp(−barrier/kT), so it includes the zero-point energy, which the barrier leaves out. Every method's rate has r²SCAN's prefactor, in which any other mode within 15 cm⁻¹ of zero counts as 15. The modes are the whole cell's, at the lower cutoff. Structures and charges are r²SCAN's. In, Ga and Zn count as bonded to O within 2.65, 2.35 and 2.5 Å, and to H within 2.45, 2.2 and 2.25. A bond to O is broken or made if it passes that by 0.15 Å on both sides. Coordinates are in Å from the O, the vacant site, the H or the middle of two H.", "film's_making": "The film is modelled by 8 cubic, periodic and stoichiometric cells of 168 atoms, with no surface and no hydrogen of their own. A learned potential cooled each from a melt, at 3 K/ps from 1,900 to 700 K, at no pressure. r²SCAN relaxed the cells to zero pressure, though a cube keeps a shear stress of about 1 GPa, and aged them: it put a vacancy (neutral, and +2) or a proton at each O, or a hydride beside each metal atom, relaxed, undid that and relaxed again, and kept any form that was over 0.04 eV lower with no O–O or metal–metal bond. A wider search can still find lower ones. A sputtered or ALD film isn't made so, and its structure may differ.", "known_errors": "At 34 sites r²SCAN's search was repeated with twice the effort and another seed. Of their 50 lowest barriers, 37 stayed within 0.05 eV. The rest moved by a median of 24%, and three several-fold, mostly as the defect began in another form. At the full cutoff and with opposite finite differences, 12 hops' r²SCAN prefactors moved by 0.08 of a decade (root mean square; 20%), but the harmonic approximation itself wasn't tested. Converged again in cells eight times as large, in r²SCAN at the lower cutoff, 61 barriers moved by 0.10 eV (root mean square; 12% of their mean), and most where the defect rearranges the film widely. Nine more had saddles whose filled level lay over r²SCAN's conduction edge or within 0.3 eV of it, and at least four of those ionised. Even with their electrons kept at the defect, the nine fell by 25% on average (17% in HSE06 at those structures), and two by over 75%. At the same structures, 31 r²SCAN barriers differed in VASP by 0.05 eV (root mean square; 6%). Against the RPA at the same structures, 36 barriers of defects with H were on average 12% lower in r²SCAN, and 7 to 8% in HSE06 and DD-PBE0, while HISS's scattered by 12%. For 24 of bare vacancies, the root mean square difference was 5% in HSE06 and DD-PBE0, 10% in r²SCAN and 14% in HISS. ", "lab_check": "We found no measurement of single hops in a film, or of H⁻'s, so only H⁺'s long-range diffusion was tested. For H⁺ in crystalline In₂O₃, HSE06's diffusivity at 450 °C was 6 times the measured one, within our bar of 30 times, but its activation energy was 44% (0.21 eV) too high, which misses our bar of 25%. In amorphous InGaZnO₄, HSE06's diffusivity (a geometric mean of eight cells) was off from four measured ones by a factor of 12 (from the logarithms' root mean square), within the bar of 30, being about 12 times too low at 100 °C and 19 times too high at 400. Its activation energy was 54% (0.44 eV) over the slope through those four, which misses the bar of 25%, and the other methods' were 46 to 68% over. The search was widened after the first comparison, in which HSE06 had a factor of 14 and 61%. The four are from one study, by way of a later paper's figure, of films rich in H whose ratio we took to be 1:1:1, and don't lie on one line: deuterium's slope up to 200 °C is 0.89 eV, and H's from 300 °C is 1.29. In crystalline ZnO, where we set no bar as measured slopes disagree, HSE06's diffusivity at 300 °C was about 85 times two measured ones, which traps may lower. Models of films' anneals and transistors' drift that were built on like calculations have missed their tests against measurements.", "cell": {"atoms": "In24 Ga24 Zn24 O96", "side_Å": 12.95, "film's_density_g/cm³": 5.88}, "site": "cell 2, site 154, an O that was chosen at random, apart from its cell's others", "charges": [{"charge": "+1", "start": {"hydrogen_is": "a hydroxyl", "hydrogen": [{"nearest_O_Å": 0.999, "next_O_Å": 1.7, "between_those_O_Å": 2.69, "nearest_O's_metals": "In at 2.16 Å (6 O), In at 2.21 Å (5 O), In at 2.28 Å (5 O)", "Bader_charge_e": 0.62}]}, "search": "19 relaxations at neighbouring places, 28 NEBs and 31 saddles, after pooling with another search in this cell", "hops": [{"hop": "the proton moves to another O", "saddles_on_the_way": 2, "H_moves_Å": [1.43], "film's_change": {"furthest_move": "Zn by 1.28 Å", "move_over_0.5_Å": "1 Zn, 2 O and 1 Ga", "bonds_broken": "2 Ga–O and 2 Zn–O", "bonds_made": "2 In–O, 1 Ga–O and 1 Zn–O"}, "saddle": {"its_unstable_mode_moves_most": "H", "hydrogen": [{"nearest_O_Å": 1.208, "next_O_Å": 1.28, "between_those_O_Å": 2.47, "nearest_O's_metals": "Ga at 1.93 Å (4 O), Zn at 2.00 Å (4 O), Zn at 2.07 Å (4 O)", "Bader_charge_e": 0.63}], "atoms_within_3.5_Å_of_the_moving_H_xyz": "H 0.00 0.00 0.00; O 0.18 -0.13 -1.19; O -0.35 0.39 1.17; Ga -1.65 1.68 0.74; O 1.12 -2.01 1.03; Zn -1.06 1.39 -1.86; Zn 2.04 0.50 -1.53; O -2.60 0.72 -0.57; Ga -0.21 -1.66 -2.31; In -0.52 -1.71 2.23; O -2.01 -2.20 0.69; Ga -2.78 -1.14 -0.61; O -1.02 2.91 -0.56; In 0.92 1.15 2.80; O 2.74 0.70 1.68; O 2.24 2.39 -0.91; In 3.07 -1.22 0.89", "imaginary_wavenumber_cm⁻¹": 967}, "end": {"hydrogen_is": "a hydroxyl", "hydrogen": [{"nearest_O_Å": 0.997, "next_O_Å": 1.79, "between_those_O_Å": 2.72, "nearest_O's_metals": "Ga at 1.92 Å (4 O), In at 2.21 Å (6 O), In at 2.42 Å (6 O)", "Bader_charge_e": 0.64}]}, "end_over_the_start_eV": {"r²SCAN": 0.31, "HSE06": 0.3, "DD-PBE0": 0.27, "HISS": 0.12, "HSE06, relaxed": 0.3}, "barrier_eV": {"r²SCAN": 0.56, "HSE06": 0.58, "DD-PBE0": 0.57, "HISS": 0.51, "HSE06, relaxed": 0.59}, "barrier's_range_across_methods": {"eV": 0.08, "percent_of_their_mean": 14}, "zero-point_change_eV": -0.08, "rates": {"100 °C": {"prefactor_THz": 140.0, "log10_of_the_rate_per_second": {"r²SCAN": 6.6, "HSE06": 6.3, "DD-PBE0": 6.4, "HISS": 7.3, "HSE06, relaxed": 6.2}, "range_in_decades": 1.1, "H's_rate_over_D's": 4.3}, "250 °C": {"prefactor_THz": 56.0, "log10_of_the_rate_per_second": {"r²SCAN": 8.4, "HSE06": 8.1, "DD-PBE0": 8.2, "HISS": 8.9, "HSE06, relaxed": 8.1}, "range_in_decades": 0.8, "H's_rate_over_D's": 2.8}, "400 °C": {"prefactor_THz": 34.0, "log10_of_the_rate_per_second": {"r²SCAN": 9.4, "HSE06": 9.2, "DD-PBE0": 9.2, "HISS": 9.7, "HSE06, relaxed": 9.1}, "range_in_decades": 0.6, "H's_rate_over_D's": 2.2}}}, {"hop": "the proton moves to another O", "saddles_on_the_way": 2, "at_the_highest": "a rearrangement on the way", "H_moves_Å": [0.95], "film's_change": {"furthest_move": "Zn by 2.03 Å", "move_over_0.5_Å": "2 Zn, 3 O and 1 Ga", "bonds_broken": "2 Ga–O and 4 Zn–O", "bonds_made": "2 In–O, 1 Ga–O and 2 Zn–O"}, "saddle": {"its_unstable_mode_moves_most": "Zn", "hydrogen": [{"nearest_O_Å": 0.998, "next_O_Å": 1.83, "between_those_O_Å": 2.77, "nearest_O's_metals": "Ga at 1.95 Å (4 O), Zn at 2.02 Å (4 O), Zn at 2.20 Å (3 O)", "Bader_charge_e": 0.64}], "moving_O's_metals": "Zn at 2.07 Å (4 O), Zn at 2.14 Å (4 O), In at 2.15 Å (5 O), In at 2.33 Å (6 O)", "atoms_within_3.5_Å_of_the_moving_O_xyz": "O 0.00 0.00 0.00; Zn 0.15 -1.95 -0.66; Zn 0.76 0.28 -1.98; In -0.96 1.53 1.17; In 1.87 -0.33 1.35; Zn -2.30 -0.45 -1.00; O 1.83 -2.21 0.23; O -0.04 -1.48 -2.53; O 1.10 1.70 2.17; O -0.39 1.72 -2.42; O -2.98 0.63 0.42; O -1.78 -2.48 -0.36; O 0.67 -1.64 2.63; H -1.91 -2.54 0.63; O 3.14 1.13 0.45; O -1.00 3.23 0.06", "imaginary_wavenumber_cm⁻¹": 65}, "end": {"hydrogen_is": "a hydroxyl", "hydrogen": [{"nearest_O_Å": 0.993, "next_O_Å": 1.73, "between_those_O_Å": 2.68, "nearest_O's_metals": "Ga at 1.87 Å (4 O), Zn at 1.93 Å (4 O)", "Bader_charge_e": 0.64}]}, "end_over_the_start_eV": {"r²SCAN": 0.27, "HSE06": 0.31, "DD-PBE0": 0.29, "HISS": 0.21, "HSE06, relaxed": 0.29}, "barrier_eV": {"r²SCAN": 0.63, "HSE06": 0.67, "DD-PBE0": 0.66, "HISS": 0.57, "HSE06, relaxed": 0.64}, "barrier's_range_across_methods": {"eV": 0.1, "percent_of_their_mean": 15}, "zero-point_change_eV": 0.01, "rates": {"100 °C": {"prefactor_THz": 7.4, "log10_of_the_rate_per_second": {"r²SCAN": 4.3, "HSE06": 3.8, "DD-PBE0": 4.0, "HISS": 5.1, "HSE06, relaxed": 4.2}, "range_in_decades": 1.3, "H's_rate_over_D's": 1.0}, "250 °C": {"prefactor_THz": 9.0, "log10_of_the_rate_per_second": {"r²SCAN": 6.9, "HSE06": 6.5, "DD-PBE0": 6.6, "HISS": 7.4, "HSE06, relaxed": 6.8}, "range_in_decades": 0.9, "H's_rate_over_D's": 1.0}, "400 °C": {"prefactor_THz": 9.8, "log10_of_the_rate_per_second": {"r²SCAN": 8.3, "HSE06": 8.0, "DD-PBE0": 8.1, "HISS": 8.7, "HSE06, relaxed": 8.2}, "range_in_decades": 0.7, "H's_rate_over_D's": 1.0}}}, {"hop": "the proton moves to another O", "saddles_on_the_way": 3, "H_moves_Å": [3.18], "film's_change": {"furthest_move": "Zn by 1.33 Å", "move_over_0.5_Å": "3 Zn, 2 O and 1 Ga", "bonds_broken": "1 In–O, 2 Ga–O and 3 Zn–O", "bonds_made": "1 In–O, 1 Ga–O and 2 Zn–O"}, "saddle": {"its_unstable_mode_moves_most": "H", "hydrogen": [{"nearest_O_Å": 1.192, "next_O_Å": 1.29, "between_those_O_Å": 2.46, "nearest_O's_metals": "In at 2.17 Å (5 O), In at 2.22 Å (5 O), In at 2.29 Å (5 O)", "Bader_charge_e": 0.6}], "atoms_within_3.5_Å_of_the_moving_H_xyz": "H 0.00 0.00 0.00; O -0.10 -0.44 -1.10; O -0.10 0.72 1.07; In -2.18 -0.15 -0.55; In 1.85 0.42 -1.73; Zn 1.36 0.05 2.22; In -0.43 2.69 0.18; O 2.71 -0.84 -0.31; O 1.41 2.30 -0.97; O -1.92 1.91 -1.07; O -2.09 -2.19 0.08; O 1.52 -1.92 1.95; In 1.70 -2.68 0.07; O -3.03 0.37 1.27; In -1.65 1.16 2.70; In -0.11 -2.08 -2.70; O -1.24 -1.01 3.04", "imaginary_wavenumber_cm⁻¹": 988}, "end": {"hydrogen_is": "a hydroxyl", "hydrogen": [{"nearest_O_Å": 0.982, "next_O_Å": 1.91, "between_those_O_Å": 2.84, "nearest_O's_metals": "Zn at 2.01 Å (4 O), In at 2.25 Å (6 O), In at 2.32 Å (6 O)", "Bader_charge_e": 0.59}]}, "end_over_the_start_eV": {"r²SCAN": 0.5, "HSE06": 0.47, "DD-PBE0": 0.44, "HISS": 0.26, "HSE06, relaxed": 0.48}, "barrier_eV": {"r²SCAN": 0.86, "HSE06": 0.87, "DD-PBE0": 0.85, "HISS": 0.74, "HSE06, relaxed": 0.88}, "barrier's_range_across_methods": {"eV": 0.13, "percent_of_their_mean": 16}, "zero-point_change_eV": -0.08, "other_saddles_that_slow_it": [{"over_r²SCAN's_highest_eV": {"r²SCAN": -0.01, "HSE06": -0.01, "DD-PBE0": 0.0, "HISS": 0.05}, "imaginary_wavenumber_cm⁻¹": 356, "zero-point_change_eV": 0.0, "prefactor_THz": {"100 °C": 24.0, "250 °C": 29.0, "400 °C": 34.0}}], "rates": {"100 °C": {"prefactor_THz": 370.0, "log10_of_the_rate_per_second": {"r²SCAN": 1.8, "HSE06": 1.8, "DD-PBE0": 1.9, "HISS": 2.6, "HSE06, relaxed": 1.7}, "range_in_decades": 0.9, "H's_rate_over_D's": 1.6}, "250 °C": {"prefactor_THz": 130.0, "log10_of_the_rate_per_second": {"r²SCAN": 5.1, "HSE06": 5.1, "DD-PBE0": 5.2, "HISS": 5.8, "HSE06, relaxed": 5.0}, "range_in_decades": 0.7, "H's_rate_over_D's": 1.6}, "400 °C": {"prefactor_THz": 81.0, "log10_of_the_rate_per_second": {"r²SCAN": 6.9, "HSE06": 6.9, "DD-PBE0": 7.0, "HISS": 7.5, "HSE06, relaxed": 6.9}, "range_in_decades": 0.6, "H's_rate_over_D's": 1.6}}, "notes": ["Its rates, and H's over D's (in r²SCAN), count the other saddle given too, while the barrier and the prefactor beside them are those of r²SCAN's highest alone. A height over it is from single points at both saddles, as the search left them, with spin tested only at a narrow gap. Relaxed HSE06 takes HSE06's."]}]}, {"charge": "−1", "start": {"hydrogen_is": "H on metal", "hydrogen": [{"nearest_O_Å": 2.573, "its_metals": "In at 1.82 Å (4 O)", "Bader_charge_e": -0.44}]}, "search": "22 relaxations at neighbouring places, 19 NEBs and 25 saddles", "ionising": "It can give electrons to the conduction band, as it becomes a hydroxyl. In r²SCAN the lowest such way found has its top 0.69 eV over the start. That is only an upper bound, and has no rate, since the band lies well over its true edge at this k-point.", "hops": [{"hop": "H moves among the metals", "saddles_on_the_way": 1, "H_moves_Å": [3.16], "film's_change": {"furthest_move": "O by 0.97 Å", "move_over_0.5_Å": "2 O, 2 Zn, 1 In and 1 Ga", "bonds_broken": "2 Ga–O and 2 Zn–O", "bonds_made": "1 Ga–O and 2 Zn–O"}, "saddle": {"its_unstable_mode_moves_most": "H", "hydrogen": [{"nearest_O_Å": 2.393, "its_metals": "Zn at 1.71 Å (4 O), In at 1.91 Å (4 O), Zn at 2.10 Å (4 O)", "Bader_charge_e": -0.45}], "atoms_within_3.5_Å_of_the_moving_H_xyz": "H 0.00 0.00 0.00; Zn 0.57 1.28 -0.98; In -0.04 -1.87 0.39; Zn -0.81 1.00 1.66; O -1.09 -0.90 1.93; O 0.73 -1.64 -1.60; O 0.56 2.17 0.96; O -0.83 1.25 -2.45; O 2.49 0.69 -1.48; Ga 2.47 -1.14 -1.77; O -2.55 1.94 1.11; O 1.15 -2.67 1.88", "imaginary_wavenumber_cm⁻¹": 134}, "end": {"hydrogen_is": "H on metal", "hydrogen": [{"nearest_O_Å": 2.56, "its_metals": "In at 1.86 Å (4 O), Zn at 1.96 Å (4 O)", "Bader_charge_e": -0.44}]}, "end_over_the_start_eV": {"r²SCAN": -0.22, "HSE06": -0.2, "DD-PBE0": -0.19, "HISS": -0.2, "HSE06, relaxed": -0.2}, "barrier_eV": {"r²SCAN": 0.26, "HSE06": 0.29, "DD-PBE0": 0.28, "HISS": 0.2, "HSE06, relaxed": 0.28}, "barrier's_range_across_methods": {"eV": 0.09, "percent_of_their_mean": 35}, "zero-point_change_eV": 0.02, "rates": {"100 °C": {"prefactor_THz": 4.4, "log10_of_the_rate_per_second": {"r²SCAN": 9.1, "HSE06": 8.8, "DD-PBE0": 8.9, "HISS": 10.0, "HSE06, relaxed": 8.8}, "range_in_decades": 1.2, "H's_rate_over_D's": 1.0}, "250 °C": {"prefactor_THz": 5.5, "log10_of_the_rate_per_second": {"r²SCAN": 10.3, "HSE06": 10.0, "DD-PBE0": 10.1, "HISS": 10.9, "HSE06, relaxed": 10.0}, "range_in_decades": 0.9, "H's_rate_over_D's": 1.1}, "400 °C": {"prefactor_THz": 6.2, "log10_of_the_rate_per_second": {"r²SCAN": 10.9, "HSE06": 10.6, "DD-PBE0": 10.7, "HISS": 11.3, "HSE06, relaxed": 10.7}, "range_in_decades": 0.7, "H's_rate_over_D's": 1.1}}}, {"hop": "H moves among the metals", "saddles_on_the_way": 2, "at_the_highest": "a rearrangement on the way", "H_moves_Å": [2.18], "film's_change": {"furthest_move": "O by 2.29 Å", "move_over_0.5_Å": "4 O, 2 Zn, 1 Ga and 1 In", "bonds_broken": "1 In–O, 2 Ga–O and 1 Zn–O", "bonds_made": "1 In–O, 1 Ga–O and 1 Zn–O"}, "saddle": {"its_unstable_mode_moves_most": "O", "hydrogen": [{"nearest_O_Å": 2.413, "its_metals": "In at 1.88 Å (5 O)", "Bader_charge_e": -0.47}], "moving_O's_metals": "Zn at 1.86 Å (4 O), Zn at 1.90 Å (4 O), In at 2.33 Å (5 O)", "atoms_within_3.5_Å_of_the_moving_O_xyz": "O 0.00 0.00 0.00; Zn -1.63 -0.04 0.89; Zn -0.09 0.14 -1.90; In 1.58 0.49 1.64; H 2.18 -0.96 0.61; O -1.89 -1.97 0.98; In -0.50 -2.90 -0.17; O 1.95 -0.32 -2.34; O 2.49 1.77 0.24; O -0.04 -2.36 -2.13; Ga 3.00 0.56 -1.01; O 0.03 2.21 -2.36; O 0.77 -0.81 3.05; O -1.92 0.96 2.59; O -3.26 0.97 0.36", "imaginary_wavenumber_cm⁻¹": 74}, "end": {"hydrogen_is": "H on metal", "hydrogen": [{"nearest_O_Å": 2.653, "its_metals": "Zn at 1.78 Å (4 O), In at 1.91 Å (4 O)", "Bader_charge_e": -0.46}]}, "end_over_the_start_eV": {"r²SCAN": 0.23, "HSE06": 0.25, "DD-PBE0": 0.25, "HISS": 0.21, "HSE06, relaxed": 0.25}, "barrier_eV": {"r²SCAN": 0.56, "HSE06": 0.52, "DD-PBE0": 0.52, "HISS": 0.48, "HSE06, relaxed": 0.53}, "barrier's_range_across_methods": {"eV": 0.08, "percent_of_their_mean": 16}, "zero-point_change_eV": 0.03, "rates": {"100 °C": {"prefactor_THz": 0.77, "log10_of_the_rate_per_second": {"r²SCAN": 4.3, "HSE06": 4.8, "DD-PBE0": 4.9, "HISS": 5.4, "HSE06, relaxed": 4.8}, "range_in_decades": 1.1, "H's_rate_over_D's": 1.0}, "250 °C": {"prefactor_THz": 0.89, "log10_of_the_rate_per_second": {"r²SCAN": 6.5, "HSE06": 6.9, "DD-PBE0": 6.9, "HISS": 7.3, "HSE06, relaxed": 6.9}, "range_in_decades": 0.8, "H's_rate_over_D's": 1.0}, "400 °C": {"prefactor_THz": 0.94, "log10_of_the_rate_per_second": {"r²SCAN": 7.8, "HSE06": 8.1, "DD-PBE0": 8.1, "HISS": 8.4, "HSE06, relaxed": 8.0}, "range_in_decades": 0.6, "H's_rate_over_D's": 1.0}}}]}], "note_on_the_runs": "A run of rough relaxations has up to four, with the time of all and the steps of the longest.", "run_times": ["rough r²SCAN relaxations of a search, in our DFT code, 11 runs (169 atoms): 134 to 587 s each on 8 vCPUs (AMD EPYC).", "rough r²SCAN bands, with their saddles and descents, in our DFT code, 47 runs (169 atoms): 104 to 2,702 s each on 8 vCPUs (AMD EPYC, AMD EPYC 9755, Intel Xeon).", "a rough r²SCAN saddle and its descents, in our DFT code, 3 runs (169 atoms): 252 to 440 s each on 4 vCPUs (AMD EPYC, AMD EPYC 9755).", "r²SCAN saddle search and single point, in our DFT code, 6 runs (169 atoms): 234 to 557 s each on 8 vCPUs (AMD EPYC).", "single points in HSE06, DD-PBE0, HISS, with the search for lower states, in our DFT code (169 atoms): 51 s on one H100.", "HSE06 saddle search and single point, in our DFT code (169 atoms): 31 s on one H100.", "r²SCAN relaxation and single point, in our DFT code, 5 runs (169 atoms): 220 to 290 s each on 8 vCPUs (AMD EPYC).", "single points in HSE06, DD-PBE0, HISS, with the search for lower states, in our DFT code, 9 runs (169 atoms): 38 to 89 s each on one H200.", "HSE06 relaxation and single point, in our DFT code, 5 runs (169 atoms): 22 to 32 s each on one H200.", "the whole cell's rough r²SCAN force constants, by finite differences, in our DFT code, 3 runs (169 atoms): 174 to 194 s each on one H100.", "HSE06 saddle search and single point, in our DFT code, 4 runs (169 atoms): 26 to 51 s each on one H200.", "the whole cell's rough r²SCAN force constants, by finite differences, in our DFT code, 5 runs (169 atoms): 171 to 211 s each on one H200.", "single points in r²SCAN, HSE06, DD-PBE0, HISS, with the search for lower states, in our DFT code, 2 runs (169 atoms): 43 s each on one H100."]}